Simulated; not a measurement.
{"formula": "HgCd2In2Br6", "space_group": "P2/m", "property": "electric field gradients and quadrupole couplings", "method": {"name": "r²SCAN+rVV10", "program": "dft", "known_error": "These runs use's own PAW data, which differ from the ground state's."}, "notes": ["The gradients are for atoms at rest. Vzz is the tensor's principal value of largest size. A coupling is the size of eQVzz/h, for the isotope's tabulated quadrupole moment Q (Stone, IAEA, INDC(NDS)-0833, 2021). A site's number counts its element's sites in the structure's order.", "Spin–orbit coupling is left out, which can move the gradients at and beside Hg and In. In our tests it moved some heavy elements' by next to nothing, and Bi's in Bi₂Se₃ by over half.", "We haven't compared a gradient at Hg with measurement, so the known error doesn't cover it."], "structure": {"cell": {"a": 7.37, "b": 5.699, "c": 8.026, "beta": 108.88}, "sites": [["Hg", "1a", 0, 0, 0], ["Cd", "2n", 0.4957, 0.5, 0.7621], ["In", "2m", 0.0974, 0, 0.3657], ["Br", "2m", 0.4682, 0, 0.7252], ["Br", "2n", 0.2259, 0.5, 0.9251], ["Br", "2n", 0.2341, 0.5, 0.4229]], "relaxed_in": "r²SCAN+rVV10", "starting_structure": "a calculated one from the Alexandria database"}, "values": {"sites": {"Hg": {"Vzz_1e21_V_per_m2": -43.3, "asymmetry": 0.09, "Vzz_axis": "towards a neighbouring In", "isotope": "201Hg", "quadrupole_coupling_size_MHz": 405, "highest_NQR_line_MHz": 203}, "Cd": {"Vzz_1e21_V_per_m2": 4.76, "asymmetry": 0.62}, "In": {"Vzz_1e21_V_per_m2": -26.9, "asymmetry": 0.06, "isotope": "115In", "quadrupole_coupling_size_MHz": 503, "highest_NQR_line_MHz": 83.8}, "Br1": {"Vzz_1e21_V_per_m2": 19.4, "asymmetry": 0.67, "isotope": "79Br", "quadrupole_coupling_size_MHz": 145, "highest_NQR_line_MHz": 77.8}, "Br2": {"Vzz_1e21_V_per_m2": -17.5, "asymmetry": 0.42, "isotope": "79Br", "quadrupole_coupling_size_MHz": 131, "highest_NQR_line_MHz": 67.2}, "Br3": {"Vzz_1e21_V_per_m2": -4.3, "asymmetry": 0.45, "isotope": "79Br", "quadrupole_coupling_size_MHz": 32.1, "highest_NQR_line_MHz": 16.6}}}, "ground_state": {"method": "r²SCAN+rVV10", "program": "dft", "energy_above_hull_meV_per_atom": 51, "magnetic_order": "none"}, "notes_on_the_results": {"notes": ["At Cd, In, Br1, Br2 and Br3, a coarser mesh of k-points may change the gradient by up to a quarter, or by 0.04 × 10²¹ V/m² where it is small.", "The remaining notes are on the crystal's structure and ground state.", "The crystal's relaxation began in space group P-1 with 11 atoms in the primitive cell, and ended within 0.03 Å of the higher symmetry of space group P2/m."]}, "run_times": {"this_property": ["r²SCAN+rVV10 single point with electric field gradients (11 atoms, 588 k-points): 40 s on 16 vCPUs (Intel Xeon).", "r²SCAN+rVV10 single point with electric field gradients on a coarser k-mesh as a check (11 atoms, 294 k-points): 1.9 min on 4 vCPUs (Intel Xeon).", "Together these used 18 vCPU-minutes."]}}